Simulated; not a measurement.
{"formula": "K3Cd2PtO6", "space_group": "C2/m", "property": "magnetic ordering temperature, exchange couplings and magnons", "method": {"name": "r²SCAN linear response, with a classical Monte Carlo", "program": "The DFT code and UppASD 6.0.2"}, "notes": ["These values belong to the calculated collinear order, which may well not be the real one, and another order would have others.", "The spins are turned slightly, with all the electrons free to relax, and the energy is mapped on E = −Σ J e·e over pairs of unit vectors, so a positive J favours parallel spins.", "The Curie–Weiss temperature is much rougher than an ordering temperature, and can have the wrong sign where couplings compete.", "A coupling's neighbours are the number of such pairs that an atom of its first site has, on average.", "The values leave out spin–orbit coupling.", "The remaining notes are on the crystal's structure and ground state.", "Without a U, r²SCAN can turn an insulating oxide or halide with moments into a metal.", "The magnetic orders were compared without spin–orbit coupling, which is strong on Pt, and can change which is lowest.", "r²SCAN can give a metal moments that are too large, or that the real one lacks, and can choose the wrong order."], "caution": "Some of these results are doubtful; see the notes after them.", "structure": {"cell": {"a": 5.814, "b": 10.06, "c": 6.223, "beta": 108.2}, "sites": [["K", "2a", 0, 0, 0], ["K", "4g", 0, 0.3267, 0], ["Cd", "4h", 0, 0.166, 0.5], ["Pt", "2d", 0, 0.5, 0.5], ["O", "4i", 0.2716, 0, 0.687], ["O", "8j", 0.2082, 0.3538, 0.6841]], "relaxed_in": "r²SCAN", "starting_structure": "a calculated one from the Alexandria database"}, "values": {"curie_temperature_K": 135, "mean_field_temperature_K": 211, "curie_weiss_temperature_K": 211, "model_keeps_the_order": true, "magnon_bandwidth_meV": 182, "spin_wave_stiffness_meV_Å2": 375, "exchange_stiffness_pJ_per_m": 0.87, "mean_spins_with_what_they_induce_μB": {"Pt": 1.0}, "chief_couplings": [{"pair": "Pt–Pt", "distance_Å": 5.81, "neighbours": 6, "J_meV": 8.8}, {"pair": "Pt–Pt", "distance_Å": 6.22, "neighbours": 2, "J_meV": 0.5}, {"pair": "Pt–Pt", "distance_Å": 10.07, "neighbours": 6, "J_meV": -1.1}, {"pair": "Pt–Pt", "distance_Å": 11.62, "neighbours": 6, "J_meV": 1.2}]}, "ground_state": {"method": "r²SCAN", "program": "dft", "energy_above_hull_meV_per_atom": 0, "magnetic_order": "ferromagnetic", "kind_of_order_is_decided_in_this_method": false}, "notes_on_the_results": {"notes": ["An oxide or a halide without a gap is often a false metal, whose couplings can be far from the real crystal's.", "In this calculation it is a metal.", "All of one atom's couplings add up to: Pt +54.6 meV. The model fades them out between 12 and 24 Å, and each sum is of the faded ones, though the chief couplings are given whole.", "In the model this order is stable against every small turn, so no spiral, canting or other order lies lower.", "Moments this small change their size as they turn, which the model leaves out, so the temperatures may be wrong by a factor of two or more.", "The magnons are from linear spin-wave theory without anisotropy. Their stiffness is the geometric mean of three principal values that run from 61 to 980 meV Å². The higher magnons would be broadened by the electrons' spin flips. The model holds these small moments at a fixed size, so its magnons may be far off.", "The response is on a k-mesh of 567 points, with a smearing of 0.1 eV.", "A metal's distant couplings converge slowly. In our test on 142 metals of up to 16 atoms, by the force theorem, a k-mesh 1.5 times as fine, with the couplings faded out by 36 Å, changed the mean-field temperature by a median 1%. It changed those stiffnesses and magnon speeds that we would give as values by a median 3%, and one in ten by over 14%, and it reversed the order's stability against small turns in 9 of the metals.", "The remaining notes are on the crystal's structure and ground state.", "The magnetic order is undecided, since the lowest states are too close to rank with confidence.", "The ground state's Fermi level lies about 0.3 eV below a gap of about 2.4 eV, with 1 hole between them for every 12 atoms.", "Spin–orbit coupling takes the ground state's density of states at the Fermi level from 0.39 to 0.54 per eV per atom.", "Spin–orbit coupling takes the ground state's largest spin moment from 0.31 to 0.21 μB."]}, "run_times": {"this_property": ["r²SCAN single point (12 atoms, 100 k-points, spin-polarised, light settings): 14 s on 4 vCPUs (Intel Xeon).", "r²SCAN single point with exchange couplings (12 atoms, 567 k-points, spin-polarised): 6.5 min on 8 vCPUs (Intel Xeon).", "UppASD, classical Heisenberg Monte Carlo temperature scan with the model's ground state and spin waves (1 spin and 168 couplings per cell, supercells of some thousands of spins): 5.7 min on 2 vCPUs (AMD EPYC).", "Together these used 64 vCPU-minutes."]}}